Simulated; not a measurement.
{"formula": "Ba2LaTaO6", "space_group": "C2/m", "property": "point defect", "of": {"defect": "La on Ta's site"}, "method": {"name": "HSE06 supercell at one k-point, with the atoms held where r²SCAN left them after a search in PBEsol, and corrected for its size", "program": "VASP 6.6.1, with our DFT code for the band gap and the permittivities, and pydefect 0.10.1 for the correction"}, "notes": ["Charges from +2 to −2 were calculated, in a supercell of 60 atoms whose images lie 10.5 Å apart. There, at one mean-value k-point, away from Γ, VASP relaxed 17 defect structures with PBEsol, and then, with r²SCAN, the best at each charge that the defect held. A relaxation stops, often at its first step in the second functional, once it is predicted to gain under 4 meV more in the first or 8 meV in the second, and that gain is counted. One that runs out of steps may have up to 50 meV left. The size correction (after Kumagai and Oba) uses a static permittivity of 30 to 48 by axis.", "VASP then ran HSE06 on six of the defect's structures and on the perfect cell, with the atoms held. Those are the states that were stable in r²SCAN or might become so, with any other spin that lay lowest in PBEsol but that neither of the two could hold, and the hybrid hasn't tested any other charge. The valence-band top is the perfect cell's highest level, moved by r²SCAN's step from its k-point to the true top, and the gap of 5.1 eV is HSE06's by our DFT code. These values leave out spin–orbit coupling, which hardly changes the ground state's gap.", "This La has no valence electron left to give once the defect's charge is −2, so at +2 the further holes are on the host's atoms. Only the nearest neighbours are listed, so longer bonds may be left out.", "In such a compound of Ta, HSE06's gap may be too wide as well as too narrow, and the levels' depths err with it.", "The remaining notes are on the crystal's structure and ground state.", "In a wide-gap oxide of Ti, V, Nb, Ta, Mo or W, the gap in r²SCAN is typically 0 to 15% below the measured edge of absorption, by our tests."], "caution": "Some of these results are doubtful; see the notes after them.", "values": {"host_band_gap_eV": 5.1, "stable_charges": null, "transition_levels": [{"charges": "+1/-2", "above_valence_band_eV": null, "below_conduction_band_eV": null}]}, "structure": {"cell": {"a": 10.533, "b": 6.094, "c": 6.169, "beta": 125.14}, "sites": [["Ba", "4i", 0.2479, 0, 0.7412], ["La", "2a", 0, 0, 0], ["Ta", "2d", 0, 0.5, 0.5], ["O", "4i", 0.2738, 0, 0.2023], ["O", "8j", 0.0394, 0.269, 0.3145]], "relaxed_in": "r²SCAN", "starting_structure": "a calculated one from the Materials Project"}, "ground_state": {"method": "r²SCAN", "program": "our DFT code", "energy_above_hull_meV_per_atom": 0, "magnetic_order": "none"}, "notes_on_the_results": {"notes": ["The study in r²SCAN has these doubts. At a charge of +1, but for the move of the valence-band top to HSE06's, holes are bound hardly more deeply than in the perfect crystal, if at all, and may lie on the host. So that charge isn't counted. Whether a charge more positive than −1 is stable isn't known, since that turns on an energy that this method can't give. The hybrid ran only on its structures, so a level beside a charge of +1 isn't settled here either.", "A charge of +2 isn't counted, since its last carriers may belong to the host, and stay near the defect only in so small a cell. But it may be a real state of the defect.", "As the Fermi level rises through the gap, the defect's charge seems to go from +2 to +1, then −2. (+2/+1) isn't settled, and came out 0.03 eV above the valence-band top and 5.06 eV below the conduction-band bottom. (+1/−2) isn't settled, and came out 1.19 eV above the valence-band top and 3.91 eV below the conduction-band bottom. It takes more than one electron at once (negative U), and there the charge 0 lies 0.59 eV higher and −1 lies 0.16 eV higher.", "Counting from the valence-band top, the study from r²SCAN's energies, in the same gap, has (+1/−1) at 1.25 eV; (−1/−2) at 1.35 eV. Not all of that study's levels are settled.", "At a charge of −2, it has 6 O at 2.33 Å, where Ta had 6 O at 2.00 Å. At a charge of +1, with one unpaired electron and 68% of the atoms' spin on two O, it has 6 O at 2.23 to 2.43 Å, where Ta had 6 O at 2.00 Å, and 2 O atoms have moved 1.1 to 1.3 Å off their sites, and two O have formed a bond of 1.48 Å. At a charge of +2, it has 6 O at 2.21 to 2.44 Å, where Ta had 6 O at 2.00 Å, and 2 O atoms have moved 1.0 to 1.3 Å off their sites, and two O have formed a bond of 1.46 Å.", "At a charge of +1, HSE06 leaves a force of 0.8 eV/Å, net of any in the perfect cell, on an atom, so that state might gain up to some tenths of an eV by relaxing.", "At a charge of 0 at least one starting structure didn't settle, or rearranged the whole cell, and is left out. Where La has a partly filled d or f shell, its levels are less sure, since its structures and spins come from semilocal functionals, and a hybrid too can misplace such a shell. That near the valence-band top, and at so high a charge, (+2/+1) may not lie in the gap at all, given the error of the correction for the cell's size."], "on_the_method": {"known_error": "This sort of defect wasn't checked systematically, but donors' levels deeper than 0.1 eV were 0.3 eV from measured ones on average, and anion vacancies' 0.5 eV."}}, "run_times": {"this_property": ["Our DFT code, r²SCAN single point (10 atoms, 60 k-points): 7 s on 4 vCPUs (AMD EPYC).", "Our DFT code, HSE06 single point with band energies (10 atoms, 3×3×3 k-mesh, bands at 8 k-points): 31 s on 16 vCPUs (AMD EPYC).", "Our DFT code, r²SCAN single point with band energies (10 atoms, 5×5×5 k-mesh, bands at 4 k-points): 15 s on 4 vCPUs (Intel Xeon).", "Our DFT code, r²SCAN DFPT Γ-point phonons, permittivity and Born charges with their ground state (10 atoms, 60 k-points, further k-points of its own for the field's response): 18 s on 16 vCPUs (AMD EPYC).", "pydefect, finite-size charge corrections, 27 runs: 2 to 5 s each on 4 vCPUs, summing to 71 s.", "Its runs, timed or not, include those on the perfect crystal, and the semilocal search for the defect's structures."]}}